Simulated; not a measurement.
{"formula": "Ca2TiPt4Ga3", "space_group": "P-4m2", "property": "relaxed structure and formation energy", "method": {"name": "r²SCAN", "program": "our DFT code", "known_error": "On alloys and other crystals with few anions or none in our tests, it missed measured formation enthalpies by 0.05 eV per atom and volumes by 1.5% on average. Its competing phases and elements may have used any of our builds. Put on one zero, their energies agreed within 0.13 meV per atom in nine of ten, but about one magnetic run in fifty ended in another state."}, "notes": ["A learned potential took the relaxation's first steps, and DFT finished it. No distortion of lower symmetry was looked for, except any that an order of spins or orbitals brings, so the crystal may be unstable against one.", "The values with spin–orbit coupling rest on a further run, with no atom moved and the spins started along c. All the others leave it out. In our tests on six compounds, our DFT code and VASP differed by 0.01 eV per atom on average in the coupling's effect on the formation energy.", "The hull is built from a list of measured and predicted phases of these elements, in the same method. Most of those were relaxed by a learned potential and then loosely by DFT, which in a few left the potential's cell as it was.", "In our tests the cohesive energies of 22 transition metals missed by 0.4 eV per atom on average, and a compound carries its elements' errors in proportion.", "The states at the Fermi level are averaged over about 0.1 eV.", "A label such as Pt1 counts that element's sites, in the structure's order.", "Our list of phases has no other structure of this formula, so none was compared."], "caution": "Some of these results are doubtful; see the notes after them.", "structure": {"cell": {"a": 4.108, "c": 11.075}, "sites": [["Ca", "2g", 0, 0.5, 0.2572], ["Ti", "1a", 0, 0, 0], ["Pt", "1c", 0.5, 0.5, 0.5], ["Pt", "1d", 0, 0, 0.5], ["Pt", "2g", 0, 0.5, 0.8587], ["Ga", "1b", 0.5, 0.5, 0], ["Ga", "2g", 0, 0.5, 0.6327]], "relaxed_in": "r²SCAN", "before_relaxation": {"source": "a calculated one from the Alexandria database", "space_group": "P-4m2", "cell": {"a": 4.128, "c": 11.22}, "sites": [["Ca", "2g", 0, 0.5, 0.2554], ["Ti", "1a", 0, 0, 0], ["Pt", "1c", 0.5, 0.5, 0.5], ["Pt", "1d", 0, 0, 0.5], ["Pt", "2g", 0, 0.5, 0.8583], ["Ga", "1b", 0.5, 0.5, 0], ["Ga", "2g", 0, 0.5, 0.6337]]}}, "values": {"formation_energy_eV_per_atom": -0.955, "energy_above_hull_meV_per_atom": 23, "cohesive_energy_eV_per_atom": 4.96, "band_gap_eV": 0.0, "states_at_fermi_level_per_eV_per_atom": 0.46, "unenhanced_sommerfeld_coefficient_mJ_per_K2_per_mol_of_atoms": 1.08, "density_g_per_cm3": 9.93, "volume_Å3_per_atom": 18.69, "magnetic_order": "antiferromagnetic", "kind_of_order_is_decided_in_this_method": true, "net_moment_μB_per_formula_unit": 0.0, "formation_energy_with_spin_orbit_eV_per_atom": -0.94, "band_gap_with_spin_orbit_eV": 0.0, "states_at_fermi_level_with_spin_orbit_per_eV_per_atom": 0.52, "dimensions_of_bonding": 3, "is_polar": false, "nearest_neighbours_Å": {"Pt–Ga": 2.5, "Ti–Pt": 2.58, "Ca–Ga": 3.15}, "neighbours": {"Ca": "6 Ga (4 at 3.15 and 2 at 3.51 Å), 8 Pt (4 at 3.18 and 4 at 3.38 Å) and 2 Ti at 3.51 Å", "Ti": "4 Pt at 2.58 Å, 4 Ga at 2.90 Å and 4 Ca at 3.51 Å [distorted cuboctahedron]", "Pt1 and Pt2": "4 Ga at 2.53 Å, 4 Pt at 2.90 Å and 4 Ca at 3.38 Å [distorted cuboctahedron]", "Pt3": "3 Ga (1 at 2.50 and 2 at 2.58 Å), 2 Ti at 2.58 Å and 4 Ca at 3.18 Å", "Ga1": "4 Pt at 2.58 Å, 4 Ti at 2.90 Å and 4 Ca at 3.51 Å [distorted cuboctahedron]", "Ga2": "5 Pt (1 at 2.50 and 4 at 2.53 Å) and 4 Ca at 3.15 Å"}, "lowest_mixture_of_other_formulas": [{"formula": "CaPt2Ga2", "space_group": "P4/nmm", "share_of_atoms": 0.417, "formation_energy_eV_per_atom": -0.955, "structure_is_from": "OQMD"}, {"formula": "Ca2Pt2Ga", "space_group": "C2/c", "share_of_atoms": 0.292, "formation_energy_eV_per_atom": -1.052, "structure_is_from": "the Materials Project"}, {"formula": "TiPtGa", "space_group": "P-62c", "share_of_atoms": 0.225, "formation_energy_eV_per_atom": -0.909, "structure_is_by_analogy": true}, {"formula": "Ti3Pt5", "space_group": "Ibam", "share_of_atoms": 0.067, "formation_energy_eV_per_atom": -1.021, "structure_is_from": "the Materials Project"}], "energy_above_that_mixture_meV_per_atom": 23}, "notes_on_the_results": {"notes": ["The formation energy is relative to fcc Ca, ω-Ti (lower in r²SCAN than its usual form), fcc Pt and α-Ga.", "DFT often gives a metal weak moments that the real one lacks, so this one's may not be real."]}, "run_times": {"relaxation_and_ground_state": ["The learned potential PET-MAD, first guess at the structure, which DFT may not use (10 atoms): 14 s on 4 vCPUs (AMD EPYC).", "Our DFT code, r²SCAN single point, 11 runs (10 atoms): from 12 s (196 k-points, light settings) to 71 s (432 k-points, spin-polarised) on 4 vCPUs (AMD EPYC), summing to 5.9 min.", "Our DFT code, r²SCAN single point, 7 runs (spin-polarised): from 19 s (20 atoms, 100 k-points, light settings) to 47 s (20 atoms, 128 k-points, light settings) on 16 vCPUs (AMD EPYC), summing to 3.5 min.", "Our DFT code, r²SCAN relaxation (10 atoms, 196 k-points, 5 steps): 36 s on 4 vCPUs (AMD EPYC).", "Our DFT code, r²SCAN relaxation, 3 runs (4 steps): from 16 s (10 atoms, 432 k-points) to 60 s (20 atoms, 243 k-points, spin-polarised) on 16 vCPUs (AMD EPYC), summing to 1.7 min.", "Our DFT code, r²SCAN single point with band energies (20 atoms, 243 k-points, bands at 60 k-points, spin-polarised): 64 s on 16 vCPUs (AMD EPYC).", "Our DFT code, r²SCAN single point with density of states (20 atoms, 75 k-points, 600-point k-mesh for the density of states, spin-polarised): 48 s on 16 vCPUs (AMD EPYC).", "Our DFT code, r²SCAN+SOC single point with density of states (20 atoms, 75 k-points, 600-point k-mesh for the density of states): 84 s on 16 vCPUs (AMD EPYC).", "Together these used 2.7 vCPU-hours."]}}